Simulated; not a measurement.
{"formula": "Sr3Pd", "space_group": "Cmcm", "property": "optical response and colour of a metal", "method": {"name": "r²SCAN+rVV10", "program": "dft", "known_error": "In our tests on 21 metals, its reflectance near 633 nm missed the measured one by 4 percentage points in the median, but by 19 to 28 in copper, TiN and AuAl₂, and in an earlier test by 38 in VN."}, "notes": ["The spectrum is that of independent particles, without local fields or spin–orbit coupling. The free electrons' damping isn't calculated, but taken as 0.1 eV. The transitions between bands are smeared by 0.1 eV, and their lifetimes, which would smooth peaks and dips, are left out.", "A reflectance is a flat surface's at normal incidence, and the colour is that of its mirror reflection in daylight. They and ε are means over polarisations. The film is free-standing and has that mean ε, and the sunlight is AM1.5G. The sphere is far smaller than the wavelength, and a value for a range is a mean over photon energy.", "Local fields would change ε most for light polarised perpendicular to its layers.", "The lowest plasmon is taken as the first energy at which ε₁ rises through zero with an ε₂ under 2, or under 5 if that zero is sharp. The strongest peak of energy loss can lie far higher."], "structure": {"cell": {"a": 4.27, "b": 14.028, "c": 10.342}, "sites": [["Sr", "4c", 0, 0.0866, 0.25], ["Sr", "8f", 0, 0.3524, 0.071], ["Pd", "4c", 0, 0.7442, 0.25]], "relaxed_in": "r²SCAN+rVV10", "starting_structure": "a calculated one from the Open Quantum Materials Database"}, "values": {"unscreened_plasma_energy_of_free_electrons_eV": 2.08, "least_unscreened_plasma_energy_over_polarisations_eV": 1.65, "polarisation_of_plasmon_and_onset": "along b", "lowest_plasmon_eV": 5.8, "interband_onset_eV": null, "reflectance_percent": {"450 nm": 41, "550 nm": 57, "633 nm": 64, "650 nm": 65}, "permittivity_at_633_nm": {"ε1": -7.1, "ε2": 7.3}, "interband_ε2": {"0.5 eV": 69, "0.75 eV": 49, "1 eV": 29, "1.25 eV": 19, "1.5 eV": 15, "2 eV": 6.9, "3 eV": 4.4, "5 eV": 2.2}, "plasmonic_quality_−ε1/ε2_at_633_nm": 0.98, "colour_CIELAB": {"L*": 81, "a*": -2, "b*": 15, "C*": 15}, "sunlight_absorbed_by_an_opaque_piece_percent": 39, "daylight_through_a_10_nm_film_percent": 52, "width_of_hyperbolic_range_eV": 0.0, "absorption_of_a_small_sphere_in_water_um2_per_um3": {"400 to 700 nm": 47, "700 to 1350 nm": 7.3}, "mean_interband_ε2_from_800_to_2500_nm": 33}, "ground_state": {"method": "r²SCAN+rVV10", "program": "dft", "energy_above_hull_meV_per_atom": 14, "magnetic_order": "none"}, "notes_on_the_results": {"notes": ["The free electrons' plasma energy is 2.08 eV (2.2 along a, 2.3 along b and 1.6 along c). The plasmon is given for light polarised along b, where the crystal conducts best. With the transitions between bands, the lowest plasmon lies at 5.80 eV, where that polarisation's ε₁ rises through zero and ε₂, with the free electrons' part, is 1.5. By axis, the lowest plasmons are: 5.87 eV (a zero at 0.31 eV is too damped) along a, 5.80 eV along b and 6.17 eV along c.", "For light polarised along b, the ε₂ of the transitions between bands is already over 1 at 0.3 eV, the lowest energy that is looked at, so no onset is given. A clear window, in which it stays under 1 just above the plasmon, is looked for only where the plasmon lies under 5 eV.", "At 633 nm, by axis, ε is −5.4 + 7.3i along a, −7.5 + 7.0i along b and −8.5 + 7.5i along c. Depending on the polarisation, it reflects 58% along a, 65% along b and 68% along c, a contrast of 10 points.", "Between 0.5 and 5 eV, a small sphere of it in water absorbs with its most prominent peak at 4.12 eV, where its cross-section for each volume is 100 μm² per μm³ and ε is −1.7 + 3.0i for the polarisation that absorbs most. The sphere's plasmon needs ε₁ near −3.5 and a small ε₂.", "From 7.14 eV to 7.87 eV, ε₁ is negative for one polarisation and positive for another, and that is the widest of several such stretches. But to count as hyperbolic it has to be larger in size than ε₂ in both, and no such range is 0.05 eV wide. Within that stretch it comes nearest at 7.48 eV, where ε is 0.11 + 1.3i along a, −0.10 + 1.4i along b and 0.10 + 1.2i along c."]}, "run_times": {"this_property": ["r²SCAN+rVV10 single point with independent-particle optics (8 atoms, 240 k-points, 120-point k-mesh for the optics, 171 bands, k·p interpolation between the k-points): 2.5 min on 4 vCPUs (AMD EPYC)."]}}